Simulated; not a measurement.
{"formula": "ZnGeO3", "space_group": "C2/c", "property": "refractive index and optical absorption", "method": {"name": "r²SCAN by independent particles, moved to HSE06's gap, without excitons, local fields, phonons or spin–orbit coupling", "program": "dft", "known_error": "In our tests on 54 crystals with direct gaps over 1.2 eV, it missed the refractive index measured below the gap by 3% on average, while Abbe numbers were about a quarter too high, and absorption near the edge was often only half the measured."}, "notes": ["The onsets share the error of HSE06's gap. In our tests on 31 oxides and halides of Zn, Cd, Ga, In, Ge, Sn or Sb, HSE06's gap was nearly always narrower than the measured one, by 0.55 eV on average.", "The remaining notes are on the crystal's structure and ground state.", "The gap in r²SCAN is typically 20 to 30% too narrow, by our tests."], "caution": "The crystal's structure or ground state is in some doubt; see the notes after the results.", "structure": {"cell": {"a": 9.75, "b": 9.071, "c": 5.186, "beta": 102.93}, "sites": [["Zn", "4e", 0, 0.0948, 0.25], ["Zn", "4e", 0, 0.7357, 0.25], ["Ge", "8f", 0.1997, 0.4074, 0.2804], ["O", "8f", 0.1165, 0.0895, 0.6337], ["O", "8f", 0.117, 0.2567, 0.1129], ["O", "8f", 0.1411, 0.4332, 0.5813]], "relaxed_in": "r²SCAN", "starting_structure": "a calculated one from the Alexandria database"}, "values": {"refractive_index_at_long_wavelengths": 1.85, "electronic_permittivity": 3.43, "refractive_index_at_589_nm": 1.88, "refractive_index_at_589_nm_by_polarisation": {"at 33° from a": 1.87, "along b": 1.88, "at 46° from c": 1.9}, "birefringence_at_long_wavelengths": 0.031, "birefringence_at_589_nm": 0.031, "abbe_number": 41, "onset_of_direct_absorption_at_1_per_μm_eV": 4.4, "onset_above_band_gap_eV": 0.53, "onset_of_direct_absorption_at_10_per_μm_eV": 5.37, "direct_absorption_at_589_nm_per_μm": 0, "efficiency_of_an_ideal_solar_cell_0.5_μm_thick_by_direct_absorption_percent": 0.0}, "ground_state": {"method": "r²SCAN", "program": "dft", "energy_above_hull_meV_per_atom": 35, "magnetic_order": "none"}, "notes_on_the_results": {"notes": ["Every transition is moved up by 1.33 eV, which makes the least direct gap 4.03 eV, as in HSE06. The band gap in HSE06 is 3.87 eV, and without phonons nothing is absorbed between the two.", "The transition across r²SCAN's least direct gap, at Γ, is forbidden or nearly so: its Kane energy 2|p|²/m is under 0.01 eV. The first transition at that point whose mean Kane energy is 1 eV or more lies 0.28 eV higher.", "Direct absorption that is under 1 per μm, but can still matter in a thick piece, begins at the least direct gap of 4.03 eV.", "Some polarisation reaches 1 per μm at 4.33 eV, and at 4.81 eV all of them do, a spread of 0.48 eV. The first polarisation lies at 23° from a and the last at 36° from c, 90° apart.", "The remaining notes are on the crystal's structure and ground state.", "The crystal's relaxation moved far from the starting structure.", "Another structure of this formula, one from the Materials Project in space group R-3, lies 19 meV per atom below the crystal."]}, "run_times": {"this_property": ["HSE06 single point with band energies (20 atoms, 54 k-points, bands at 6 k-points): 37 s on 16 vCPUs (AMD EPYC).", "r²SCAN single point with independent-particle optics, 2 runs (20 atoms, 75 k-points): 22 s (1 k-point for the optics, 30 empty bands) and 6.7 min (53 empty bands) on 4 vCPUs (AMD EPYC).", "Together these used 38 vCPU-minutes."]}}